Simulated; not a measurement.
{"formula": "Tl2Cu2SnS4", "space_group": "Ibam", "property": "relaxed structure and formation energy", "method": {"name": "r²SCAN", "program": "our DFT code", "known_error": "On compounds other than oxides and halides in our tests, it missed measured formation enthalpies by 0.06 eV per atom and volumes by 1.6% on average. Its competing phases and elements may have used any of our builds. Put on one zero, their energies agreed within 0.13 meV per atom in nine of ten, but about one magnetic run in fifty ended in another state."}, "notes": ["A learned potential took the relaxation's first steps, and DFT finished it. No distortion of lower symmetry was looked for, except any that an order of spins or orbitals brings, so the crystal may be unstable against one.", "The values with spin–orbit coupling rest on a further run, with no atom moved. All the others leave it out. In our tests on six compounds, our DFT code and VASP differed by 0.01 eV per atom on average in the coupling's effect on the formation energy.", "The hull is built from a list of measured and predicted phases of these elements, in the same method. Most of those were relaxed by a learned potential and then loosely by DFT, which in a few left the potential's cell as it was.", "In our tests the cohesive energies of 22 transition metals missed by 0.4 eV per atom on average, and a compound carries its elements' errors in proportion.", "Without spin–orbit coupling, which lowers free atoms of Tl, Pb, Bi and Po, the cohesive energy is too high.", "The formation energy is relative to hcp Tl, fcc Cu, grey Sn and orthorhombic S₈.", "Our list of phases has no other structure of this formula, so none was compared.", "r²SCAN puts Cu's and Ag's filled d levels too high, so such a compound's gap is typically 0.6 to 1.1 eV too narrow, and can close.", "With spin–orbit coupling a gap in r²SCAN is usually too narrow, so it needn't be nearer the real one than the gap without."], "caution": "Some of these results are doubtful; see the notes after them.", "structure": {"cell": {"a": 5.29, "b": 11.503, "c": 13.614}, "sites": [["Tl", "8j", 0.2364, 0.3789, 0], ["Cu", "8g", 0, 0.2748, 0.25], ["Sn", "4a", 0, 0, 0.25], ["S", "16k", 0.2328, 0.1308, 0.1448]], "relaxed_in": "r²SCAN", "before_relaxation": {"source": "a measured one from the Crystallography Open Database", "space_group": "Ibam", "cell": {"a": 5.379, "b": 11.268, "c": 13.413}, "sites": [["Tl", "8j", 0.2345, 0.3784, 0], ["Cu", "8g", 0, 0.2809, 0.25], ["Sn", "4a", 0, 0, 0.25], ["S", "16k", 0.2309, 0.1283, 0.1415]]}}, "values": {"formation_energy_eV_per_atom": -0.413, "energy_above_hull_meV_per_atom": 35, "cohesive_energy_eV_per_atom": 3.42, "band_gap_eV": 0.43, "gap_is_direct": false, "least_direct_gap_eV": 0.82, "density_g_per_cm3": 6.28, "volume_Å3_per_atom": 23.01, "magnetic_order": "none", "formation_energy_with_spin_orbit_eV_per_atom": -0.377, "band_gap_with_spin_orbit_eV": 0.32, "least_direct_gap_with_spin_orbit_eV": 0.7, "dimensions_of_bonding": 3, "is_polar": false, "nearest_neighbours_Å": {"Cu–S": 2.29, "Sn–S": 2.41, "Tl–S": 3.28}, "neighbours": {"Tl": "8 S at 3.28 to 3.51 Å and 1 Tl at 3.74 Å [TlS₈ cube]", "Cu": "4 S (2 at 2.29 and 2 at 2.51 Å) and 2 Cu at 2.71 Å [CuS₄ tetrahedron, angles 97 to 123°]", "Sn": "4 S at 2.41 Å [SnS₄ tetrahedron, angles 103 to 119°]", "S": "2 Cu at 2.29 and 2.51 Å, 1 Sn at 2.41 Å and 4 Tl at 3.28 to 3.51 Å"}, "shortest_distances_of_other_pairs_Å": {"Cu–Sn": 3.16, "Tl–Cu": 3.82, "Tl–Sn": 3.93}, "lowest_mixture_of_other_formulas": [{"formula": "Tl4SnS4", "space_group": "P2_1/c", "share_of_atoms": 0.5, "formation_energy_eV_per_atom": -0.509, "structure_is_from": "the Materials Project"}, {"formula": "Cu3SnS4", "space_group": "I-42m", "share_of_atoms": 0.444, "formation_energy_eV_per_atom": -0.435, "structure_is_from": "Alexandria"}, {"formula": "Cu", "share_of_atoms": 0.056}], "energy_above_that_mixture_meV_per_atom": 35}, "measured": ["Measured at 175 K: a = 5.379 Å, b = 11.268 Å and c = 13.413 Å (McGuire et al., Chemistry of Materials, 2005; COD 4000522). The relaxed volume is 1.9% larger. In the measured cell, the relaxed fractional coordinates put every atom within 0.07 Å of its measured place. One Cu atom's 2 nearest Cu in the measured crystal lie at a mean of 2.78 Å, and in the relaxed one the same atoms lie at a mean of 2.71 Å. Either the calculation or the measurement may be at fault, since published coordinates are often much less sure than the cell.", "Measured: band gap 1.4 eV (powder).", "Measured: volume 22.58 Å³/atom (175 K, diffraction)."], "notes_on_the_results": {"notes": ["With a gap as narrow as this crystal's, r²SCAN can put the wrong valley lowest, as it does in Ge.", "Through its 8 S, Tl shares faces with 4 Tl, edges with 4 Tl, 4 Cu and 2 Sn, and corners with 8 Cu and 4 Sn. Through its 4 S, Cu shares edges with 4 Tl, 2 Cu and 1 Sn, and corners with 8 Tl and 2 Sn. Through its 4 S, Sn shares edges with 4 Tl and 2 Cu, and corners with 8 Tl and 4 Cu.", "The relaxed crystal is itself among the listed phases, one from the Materials Project, and the Materials Project or the COD lists a sample in its space group.", "No moments survive from a start with parallel spins.", "The band gap is indirect, from a point near k = (0.35, 0, 0) to Γ. The least direct gap lies at Γ. Here k is in the reciprocal axes of the conventional cell."]}, "run_times": {"relaxation_and_ground_state": ["Our DFT code, r²SCAN single point, 3 runs (18 atoms): from 15 s (24 k-points, spin-polarised) to 86 s (45 k-points) on 4 vCPUs (Intel Xeon), summing to 2.2 min.", "Our DFT code, r²SCAN relaxation, 2 runs (18 atoms): 22 s (135 k-points, 2 steps) and 2.5 min (72 k-points, 8 steps) on 4 vCPUs.", "Our DFT code, r²SCAN single point with band energies, 2 runs (18 atoms, 72 k-points): 12 s (bands at 16 k-points) and 27 s (bands at 74 k-points) on 16 vCPUs (Intel Xeon).", "Our DFT code, r²SCAN+SOC single point with band energies, 2 runs (18 atoms, 45 k-points): 18 s (with a search for the band edges over many further k-points) and 40 s (bands at 11 k-points) on 16 vCPUs.", "Together these used 46 vCPU-minutes."]}}